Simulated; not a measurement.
{"formula": "SrCeF6", "space_group": "Fm-3m", "property": "effective masses", "method": {"name": "r²SCAN without spin–orbit coupling or phonons, as the bare bands' conductivity masses, averaged over each edge's carriers at 300 K", "program": "The DFT code and BoltzTraP2 26.3.1", "known_error": "Our tests don't cover masses that fail their checks, or that are from a gap under 0.1 eV."}, "notes": ["Carrier masses, by BoltzTraP2 on the DFT code's bands in r²SCAN without spin–orbit coupling, whose gap is 3.60 eV. They are averaged over the carriers in all of a band edge's valleys at 300 K, with one relaxation time. The figures in these notes are only a guide, and aren't given as values.", "Values are capped at 50 mₑ. A heavier mass is only rough, and the interpolation's noise can make it far too light.", "The remaining notes are on the crystal's structure and ground state.", "The gap of a halide in r²SCAN is typically 25 to 35% too narrow, by our tests."], "caution": "Some of these results are doubtful; see the notes after them.", "values": {"electron_mass_mₑ": null, "hole_mass_mₑ": null}, "structure": {"cell": {"a": 9.167}, "sites": [["Sr", "4a", 0, 0, 0], ["Ce", "4b", 0.5, 0.5, 0.5], ["F", "24e", 0.2636, 0, 0]], "relaxed_in": "r²SCAN", "starting_structure": "a calculated one from the Alexandria database"}, "ground_state": {"method": "r²SCAN", "program": "dft", "energy_above_hull_meV_per_atom": 97, "magnetic_order": "none"}, "notes_on_the_results": {"notes": ["Electrons, whose edge lies at Γ: over 20000 mₑ in all directions. Their band comes within 0.02 eV of that edge at W, where the gap counts as direct. Their density-of-states mass, with all bands and valleys, is 53 mₑ. At the edge's own wavevector, the next band lies 0.26 eV higher. Among the states within 0.1 eV of the edge, that vertical distance falls to about 0.25 eV.", "Holes, whose edge lies at W: 3.27 mₑ in all directions. Their density-of-states mass, with all bands and valleys, is 33.4 mₑ. Two bands meet at the edge, to within 5 meV.", "The interpolation failed our checks on a uniform k-mesh of 343 points, so these masses are from one of 5,832, with any finer points near the band edges.", "These masses aren't settled, since they fail our usual checks: the electrons' interpolated slopes are too far from the calculated ones.", "The remaining notes are on the crystal's structure and ground state.", "The crystal lies 97 meV per atom above another structure of this formula, one from our own calculations in space group P2_1/m."]}, "run_times": {"this_property": ["r²SCAN single point with band energies, 8 runs (8 atoms, 4×4×4 k-mesh): from 5 s (bands at 2 k-points) to 10 s (bands at 84 k-points) on 4 vCPUs (AMD EPYC), summing to 57 s.", "r²SCAN single point with band energies, 25 runs (8 atoms, 4×4×4 k-mesh): from 6 s (bands at 200 k-points) to 20 s (bands at 1,475 k-points) on 16 vCPUs, summing to 4.6 min.", "BoltzTraP2, band interpolation and Boltzmann transport, 2 runs (8 atoms, 13 bands): 7 s (352 irreducible k-points) and 89 s (1,558 irreducible k-points) on 4 vCPUs (AMD EPYC).", "BoltzTraP2, band interpolation and Boltzmann transport, 2 runs (8 atoms, 13 bands): 11 min (4,751 irreducible k-points) and 53 min (9,000 irreducible k-points) on 32 vCPUs.", "Together these used 36 vCPU-hours."]}}